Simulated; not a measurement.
{"formula": "RuGa2", "space_group": "Fddd", "property": "relaxed structure and ground state", "method": {"name": "vdW-DF3-opt2", "program": "VASP 6.6.1", "in_general": "The crystal is relaxed with density functional theory in VASP, a plane-wave PAW code, using vdW-DF3-opt2, a nonlocal van der Waals functional, with spin. DFT starts from a learned potential's guess (PET-MAD or PET-OMat) where that lies near the starting structure, and from the starting structure too where the guess goes far. A few collinear magnetic orders are tried wherever a moment survives, and the relaxation keeps the starting symmetry unless such an order lowers it. All this is at 0 K, for perfectly ordered crystals, without zero-point energy, spin–orbit coupling or a Hubbard U. VASP gives the energies, forces and stresses, and our own optimiser moves the atoms and the cell, with the stress corrected for the finite cutoff."}, "structure": {"origin_choice": 2, "cell": {"a": 4.756, "b": 8.226, "c": 8.713}, "sites": [["Ru", "8a", 0.125, 0.125, 0.125], ["Ga", "16f", 0.125, 0.4554, 0.125]], "relaxed_in": "vdW-DF3-opt2", "starting_structure": "a calculated one from the Materials Project", "before_relaxation": {"space_group": "Fddd", "origin_choice": 2, "cell": {"a": 4.727, "b": 8.189, "c": 8.69}, "sites": [["Ru", "8a", 0.125, 0.125, 0.125], ["Ga", "16f", 0.125, 0.4559, 0.125]]}}, "values": {"volume_Å3_per_atom": 14.2, "density_g_per_cm3": 9.37, "formation_energy_eV_per_atom": -0.365, "band_gap_eV": 0.11, "least_direct_gap_eV": 0.82, "magnetic_order": "none"}, "notes_on_the_results": {"notes": ["Relaxed RuGa₂: space group Fddd, 6 atoms in the primitive cell, 14.20 Å³ per atom, 9.37 g/cm³", "Neighbours: Ru has 10 Ga (4 at 2.57, 2 at 2.72 and 4 at 2.76 Å). Ga has 5 Ru (2 at 2.57, 1 at 2.72 and 2 at 2.76 Å) and 5 Ga (2 at 2.59, 2 at 2.72 and 1 at 2.79 Å). The shortest Ru–Ru distance is 3.22 Å.", "Formation energy: −0.365 eV per atom, from hcp Ru (space group P6_3/mmc) and α-Ga (space group Cmce).", "Magnetism: no moments survive from a start with parallel spins.", "Band gap (vdW-DF3-opt2): 0.11 eV, indirect, from Γ to a point near k = (0.68, 0, 0). The least direct gap is 0.82 eV, at a point near k = (0, 0, 0.55). Here k is in the reciprocal axes of the conventional cell."]}, "run_times": {"this_calculation": ["VASP, vdW-DF3-opt2 single point, 3 runs (6 atoms): from 36 s (63 k-points, spin-polarised, light settings) to 46 s (256 k-points) on 16 vCPUs (AMD EPYC), summing to 2.1 min.", "The learned potential PET-OMat, finite-difference Hessian to precondition DFT's relaxation (6 atoms): 10 s on 4 vCPUs (AMD EPYC).", "VASP, vdW-DF3-opt2 relaxation (6 atoms, 5×5×5 k-mesh, 3 steps): 1.8 min on 16 vCPUs (AMD EPYC).", "VASP, vdW-DF3-opt2 single point with band energies (6 atoms, 240 k-points, bands at 301 k-points): 1.9 min on 16 vCPUs (Intel Xeon).", "Together these used 93 vCPU-minutes."]}}